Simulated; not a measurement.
{"formula": "RuB", "space_group": "P6_3/mmc", "property": "Mössbauer parameters", "of": {"nucleus": "99Ru"}, "method": {"name": "r²SCAN", "program": "dft", "known_error": "In our tests its isomer shifts missed 11 measured ones by 0.06 mm/s on average, of a range of 1.9."}, "notes": ["The parameters are for atoms at rest. Velocities are for the γ ray of 89.4 keV. The coupling is eQVzz, for the excited level's tabulated quadrupole moment Q of +231 mb (Stone, IAEA, INDC(NDS)-0833, 2021).", "The isomer shift is against Ru metal, from the density at the nucleus by a straight line that is fitted to the measured shifts of 11 sites. Four of those are complex ions, which we calculated in salts of our own choice. We haven't compared this nucleus's calculated couplings with measured ones."], "values": {"sites": {"Ru": {"isomer_shift_mm_per_s": -0.23, "quadrupole_coupling_mm_per_s": -0.45, "Vzz_1e21_V_per_m2": -5.81, "asymmetry": 0, "Vzz_axis": "along c"}}}, "structure": {"cell": {"a": 2.854, "c": 5.745}, "sites": [["Ru", "2a", 0, 0, 0], ["B", "2c", "1/3", "2/3", 0.25]], "relaxed_in": "r²SCAN", "starting_structure": "a calculated one from the Alexandria database"}, "ground_state": {"method": "r²SCAN", "program": "dft", "energy_above_hull_meV_per_atom": 69, "magnetic_order": "none"}, "notes_on_the_results": {"notes": ["By Löwdin's projections, Ru's d orbitals hold 7.14 electrons, and dxy + dx²−y² − (dxz + dyz)/2 − dz² is 0.00, with z along the axis of Vzz. These counts move charge from anions to cations, so they compare only between sites with like neighbours, and to about 0.03 electron. A positive imbalance makes Vzz more positive, but uneven p orbitals, which aren't counted, often outweigh it.", "The remaining notes are on the crystal's structure and ground state.", "The crystal lies 69 meV per atom above another structure of this formula, one built by analogy with a form of OsB, in space group P-6m2."]}, "run_times": {"this_property": ["r²SCAN single point with electric field gradients (4 atoms, 30,420 k-points): 8 s on 16 vCPUs (AMD EPYC).", "r²SCAN single point with electric field gradients (4 atoms, 11,774 k-points): 14 s on 4 vCPUs (AMD EPYC).", "r²SCAN single point (4 atoms, 6,348 k-points): 9 s on 4 vCPUs (AMD EPYC).", "Together these used 3.7 vCPU-minutes."]}}